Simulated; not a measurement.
{"formula": "K6Pb2O5", "space_group": "P-1", "property": "phonon spectrum", "method": {"name": "harmonic phonons by finite displacements in r²SCAN", "program": "The DFT code for the forces and phonopy 4.13 for the interpolation, with our own scripts for the force constants and sums", "known_error": "In our tests of r²SCAN on insulators without moments, the highest optical frequency at Γ, without any longitudinal shift, was typically 1.3% from the measured one (91 crystals) and the entropy at 298 K 1.2% (62), with nine in ten within about 6 and 4%, but one soft polar mode was 30% too low."}, "notes": ["The force constants are from frozen waves at 8 distinct wavevectors, on a superlattice that is at least 12 Å across.", "The LO–TO splitting is from Born charges and ε∞ found by perturbation theory with r²SCAN.", "The optical frequencies at Γ are without the shift of the longitudinal modes.", "The sums over the modes are given whether or not the crystal survives to each temperature, and leave out anharmonicity and thermal expansion.", "An instability between the calculated wavevectors could be missed, as could a weak one to a uniform strain.", "The Debye temperature is that of a Debye spectrum with the same mean frequency, and can lie far from the usual one, which rests on the sound waves.", "The dispersion's lines are in the reciprocal axes of the conventional cell, and run from Γ up to the wave that doubles the primitive cell. A point with * is interpolated, which is least sure for the lowest branches, and can make a real mode imaginary. At ζ = 0 the longitudinal modes have their shift for that direction.", "Wavevectors q are in the reciprocal axes of the conventional cell.", "The vibrations are calculated without spin–orbit coupling, which can shift them with such heavy atoms.", "The remaining notes are on the crystal's structure and ground state.", "The gap in r²SCAN is typically 20 to 30% too narrow, by our tests."], "structure": {"cell": {"a": 6.408, "b": 7.6, "c": 12.455, "alpha": 78.82, "beta": 84.11, "gamma": 87.73}, "sites": [["K", "2i", 0.0678, 0.3928, 0.1349], ["K", "2i", 0.0906, 0.8672, 0.1246], ["K", "2i", 0.185, 0.0507, 0.3771], ["K", "2i", 0.1958, 0.5122, 0.378], ["K", "2i", 0.2771, 0.7005, 0.6254], ["K", "2i", 0.4198, 0.407, 0.8835], ["Pb", "2i", 0.2569, 0.2103, 0.6363], ["Pb", "2i", 0.4116, 0.8704, 0.8543], ["O", "2i", 0.0147, 0.242, 0.5265], ["O", "2i", 0.1173, 0.3827, 0.743], ["O", "2i", 0.1467, 0.9483, 0.7446], ["O", "2i", 0.245, 0.6735, 0.9777], ["O", "2i", 0.4212, 0.3067, 0.2422]], "relaxed_in": "r²SCAN", "starting_structure": "a calculated one from the Materials Project"}, "values": {"has_imaginary_modes": false, "highest_frequency_cm-1": 515, "optical_frequencies_at_gamma_cm-1": [40, 45, 53, 53, 57, 58, 67, 69, 72, 74, 77, 79, 82, 86, 89, 92, 100, 101, 102, 106, 110, 110, 112, 112, 116, 120, 123, 125, 129, 135, 137, 140, 145, 146, 149, 152, 154, 158, 160, 165, 169, 171, 173, 180, 187, 210, 215, 221, 221, 230, 232, 245, 245, 253, 255, 258, 259, 293, 303, 310, 312, 316, 325, 345, 348, 358, 366, 412, 414, 453, 458, 477, 483, 489, 501], "highest_longitudinal_frequency_at_gamma_cm-1": 515, "frequencies_at_zone_boundary_cm-1": {"q = (0, 0, 1/2)": [23, 25, 29, 29, 44, 44, 54, 57, 61, 67, 69, 72, 72, 75, 80, 84, 88, 90, 92, 93, 99, 103, 103, 108, 110, 111, 116, 119, 119, 124, 126, 129, 136, 138, 143, 146, 150, 151, 153, 154, 160, 162, 162, 164, 170, 176, 180, 185, 210, 217, 219, 226, 230, 234, 245, 252, 254, 256, 258, 264, 295, 307, 310, 310, 324, 331, 345, 348, 362, 364, 426, 433, 470, 474, 476, 484, 493, 500], "q = (1/2, 1/2, 1/2)": [33, 40, 43, 48, 50, 55, 56, 59, 61, 67, 68, 69, 71, 81, 81, 84, 88, 90, 96, 98, 100, 101, 102, 107, 111, 115, 116, 120, 122, 124, 128, 128, 132, 133, 140, 145, 146, 150, 156, 156, 157, 158, 161, 164, 167, 173, 178, 187, 206, 215, 218, 225, 227, 232, 244, 249, 264, 264, 271, 271, 293, 298, 299, 308, 311, 319, 357, 359, 377, 379, 417, 425, 429, 460, 472, 490, 501, 503], "q = (0, 1/2, 1/2)": [34, 36, 40, 43, 49, 50, 52, 52, 56, 57, 66, 66, 75, 78, 81, 86, 87, 93, 94, 99, 102, 104, 110, 110, 112, 115, 118, 120, 123, 125, 128, 130, 138, 139, 142, 146, 148, 150, 152, 153, 154, 157, 161, 169, 170, 172, 179, 180, 211, 213, 220, 222, 225, 231, 243, 246, 263, 268, 273, 275, 291, 299, 302, 304, 316, 330, 355, 360, 374, 377, 426, 427, 436, 448, 486, 488, 501, 503], "q = (1/2, 0, 0)": [35, 39, 45, 46, 47, 52, 55, 59, 59, 63, 69, 71, 74, 74, 79, 82, 82, 84, 90, 93, 99, 100, 103, 104, 112, 113, 114, 117, 118, 118, 125, 125, 130, 138, 139, 145, 147, 152, 156, 158, 158, 163, 165, 168, 170, 172, 184, 188, 210, 216, 221, 225, 235, 236, 244, 246, 254, 254, 261, 266, 297, 297, 310, 315, 318, 324, 345, 346, 371, 389, 415, 433, 439, 445, 474, 486, 502, 508], "q = (0, 1/2, 0)": [36, 37, 38, 41, 47, 50, 53, 55, 59, 59, 63, 67, 72, 76, 84, 85, 88, 88, 95, 100, 101, 107, 108, 110, 112, 114, 119, 121, 125, 128, 129, 133, 136, 136, 140, 141, 146, 149, 150, 154, 157, 158, 168, 169, 169, 170, 177, 178, 212, 213, 219, 219, 225, 231, 243, 247, 265, 266, 273, 276, 290, 298, 303, 307, 314, 335, 352, 360, 370, 391, 413, 414, 439, 458, 485, 490, 500, 503], "q = (1/2, 0, 1/2)": [36, 40, 42, 44, 46, 47, 57, 58, 61, 64, 65, 69, 75, 76, 80, 82, 83, 88, 90, 96, 97, 101, 104, 108, 111, 112, 113, 114, 116, 121, 124, 128, 133, 136, 137, 147, 147, 152, 153, 158, 162, 163, 163, 166, 170, 170, 182, 191, 208, 214, 221, 229, 234, 238, 244, 245, 254, 256, 258, 261, 300, 304, 305, 317, 317, 328, 346, 346, 371, 389, 411, 425, 437, 456, 476, 487, 495, 510], "q = (1/2, 1/2, 0)": [37, 41, 41, 46, 52, 53, 56, 57, 63, 63, 70, 74, 76, 78, 79, 82, 86, 91, 94, 95, 98, 102, 106, 109, 113, 114, 117, 118, 121, 123, 126, 131, 134, 134, 140, 141, 149, 150, 155, 156, 157, 159, 161, 163, 170, 171, 181, 185, 206, 215, 221, 222, 228, 230, 244, 250, 266, 266, 270, 272, 292, 294, 300, 309, 315, 316, 354, 361, 374, 378, 417, 423, 448, 450, 472, 490, 500, 504]}, "dispersion_cm-1": {"(ζ, 0, 0)": {"ζ = 0": [0, 0, 0, 40, 45, 53, 54, 57, 58, 69, 69, 72, 74, 77, 79, 82, 86, 89, 92, 100, 102, 104, 109, 110, 110, 112, 112, 118, 120, 123, 125, 129, 135, 137, 141, 145, 146, 149, 152, 154, 158, 160, 165, 169, 172, 173, 181, 187, 215, 217, 221, 222, 232, 235, 245, 248, 255, 257, 258, 259, 302, 303, 310, 312, 316, 325, 345, 348, 366, 390, 415, 417, 453, 463, 478, 483, 501, 510], "ζ = 1/4*": [23, 24, 37, 46, 49, 50, 51, 56, 57, 64, 70, 72, 74, 77, 79, 82, 85, 87, 92, 95, 100, 101, 104, 106, 110, 114, 114, 117, 120, 122, 126, 127, 133, 137, 139, 145, 146, 150, 154, 156, 160, 163, 165, 165, 171, 175, 181, 190, 212, 216, 221, 224, 232, 237, 244, 247, 256, 256, 258, 259, 298, 304, 310, 314, 315, 326, 344, 347, 368, 389, 415, 423, 448, 456, 474, 485, 500, 510], "ζ = 1/2": [35, 39, 45, 46, 47, 52, 55, 59, 59, 63, 69, 71, 74, 74, 79, 82, 82, 84, 90, 93, 99, 100, 103, 104, 112, 113, 114, 117, 118, 118, 125, 125, 130, 138, 139, 145, 147, 152, 156, 158, 158, 163, 165, 168, 170, 172, 184, 188, 210, 216, 221, 225, 235, 236, 244, 246, 254, 254, 261, 266, 297, 297, 310, 315, 318, 324, 345, 346, 371, 389, 415, 433, 439, 445, 474, 486, 502, 508]}, "(0, ζ, 0)": {"ζ = 0": [0, 0, 0, 40, 45, 53, 53, 57, 58, 67, 69, 72, 74, 79, 81, 82, 86, 89, 93, 100, 101, 102, 106, 110, 110, 112, 112, 116, 120, 123, 125, 129, 136, 137, 140, 145, 146, 149, 152, 154, 158, 160, 165, 169, 173, 176, 181, 187, 211, 215, 221, 221, 232, 234, 245, 247, 254, 255, 258, 270, 293, 303, 310, 312, 325, 330, 345, 358, 366, 395, 414, 415, 453, 458, 483, 488, 501, 506], "ζ = 1/4*": [20, 23, 34, 42, 45, 51, 52, 54, 57, 65, 67, 69, 73, 80, 81, 85, 87, 91, 96, 98, 100, 102, 108, 109, 111, 112, 117, 119, 123, 124, 126, 130, 135, 139, 141, 143, 146, 149, 150, 154, 158, 161, 165, 169, 171, 175, 176, 184, 211, 214, 220, 221, 227, 233, 244, 247, 259, 263, 265, 271, 291, 300, 309, 310, 318, 334, 348, 359, 367, 394, 413, 414, 446, 458, 484, 489, 500, 504], "ζ = 1/2": [36, 37, 38, 41, 47, 50, 53, 55, 59, 59, 63, 67, 72, 76, 84, 85, 88, 88, 95, 100, 101, 107, 108, 110, 112, 114, 119, 121, 125, 128, 129, 133, 136, 136, 140, 141, 146, 149, 150, 154, 157, 158, 168, 169, 169, 170, 177, 178, 212, 213, 219, 219, 225, 231, 243, 247, 265, 266, 273, 276, 290, 298, 303, 307, 314, 335, 352, 360, 370, 391, 413, 414, 439, 458, 485, 490, 500, 503]}, "(0, 0, ζ)": {"ζ = 0": [0, 0, 0, 40, 45, 53, 55, 57, 59, 67, 69, 72, 74, 79, 79, 82, 88, 89, 94, 100, 101, 102, 106, 110, 110, 112, 112, 117, 120, 123, 125, 129, 135, 137, 141, 145, 146, 149, 152, 154, 158, 160, 167, 169, 172, 173, 181, 187, 210, 215, 221, 226, 232, 232, 245, 251, 255, 255, 258, 265, 293, 303, 312, 315, 325, 331, 345, 349, 359, 366, 415, 453, 457, 475, 480, 483, 491, 501], "ζ = 1/4*": [12, 15, 23, 36, 40, 52, 55, 57, 60, 66, 69, 71, 74, 76, 80, 83, 88, 89, 93, 96, 100, 103, 105, 108, 111, 111, 114, 117, 120, 123, 125, 130, 136, 138, 141, 146, 148, 151, 152, 153, 158, 160, 164, 168, 171, 175, 181, 186, 210, 216, 220, 226, 231, 233, 245, 252, 254, 256, 258, 264, 294, 305, 310, 313, 325, 331, 345, 349, 360, 365, 419, 443, 465, 475, 478, 484, 492, 500], "ζ = 1/2": [23, 25, 29, 29, 44, 44, 54, 57, 61, 67, 69, 72, 72, 75, 80, 84, 88, 90, 92, 93, 99, 103, 103, 108, 110, 111, 116, 119, 119, 124, 126, 129, 136, 138, 143, 146, 150, 151, 153, 154, 160, 162, 162, 164, 170, 176, 180, 185, 210, 217, 219, 226, 230, 234, 245, 252, 254, 256, 258, 264, 295, 307, 310, 310, 324, 331, 345, 348, 362, 364, 426, 433, 470, 474, 476, 484, 493, 500]}}, "density_of_states": {"bin_width_cm-1": 40, "percent_of_modes": [3, 15, 18, 17, 8, 8, 8, 6, 3, 3, 3, 3, 4]}, "mean_frequency_cm-1": 193, "mean_frequency_by_element_cm-1": {"K": 130, "Pb": 92, "O": 310}, "debye_temperature_of_the_mean_frequency_K": 371, "widest_gap_cm-1": 15, "branch_groups": [{"branches": 48, "range_cm-1": [0, 191], "kinetic_energy_percent": {"K": 71, "Pb": 23}}, {"branches": 12, "range_cm-1": [206, 277], "kinetic_energy_percent": {"O": 85, "K": 14}}, {"branches": 6, "range_cm-1": [290, 335], "kinetic_energy_percent": {"O": 93}}, {"branches": 4, "range_cm-1": [343, 405], "kinetic_energy_percent": {"O": 93}}, {"branches": 8, "range_cm-1": [411, 515], "kinetic_energy_percent": {"O": 94}}], "zero_point_energy_meV_per_atom": 36.0, "vibrational_free_energy_meV_per_atom": {"50 K": 35, "100 K": 31, "200 K": 11, "298 K": -19, "600 K": -153, "1000 K": -389}, "vibrational_entropy_J_per_K_mol_atoms": {"50 K": 4.7, "100 K": 12.5, "200 K": 24.9, "298 K": 33.6, "600 K": 50.2, "1000 K": 62.7}, "isochoric_heat_capacity_J_per_K_mol_atoms": {"50 K": 7.9, "100 K": 14.7, "200 K": 20.6, "298 K": 22.7, "600 K": 24.3, "1000 K": 24.7}, "isochoric_specific_heat_at_298_K_J_per_g_K": 0.405, "mean_on_site_force_constant_N_per_m": {"K": 44, "Pb": 210, "O": 103}, "rms_displacement_along_one_axis_at_298_K_Å": {"K": 0.143, "Pb": 0.116, "O": 0.131}, "rms_displacement_along_one_axis_at_0_K_Å": {"K": 0.063, "Pb": 0.037, "O": 0.067}, "rms_displacement_by_axis_at_298_K_Å": {"K": {"a": 0.149, "b": 0.139, "c": 0.141}, "Pb": {"a": 0.115, "b": 0.117, "c": 0.115}, "O": {"a": 0.138, "b": 0.129, "c": 0.124}}}, "ground_state": {"method": "r²SCAN", "program": "dft", "energy_above_hull_meV_per_atom": 0, "magnetic_order": "none"}, "notes_on_the_results": {"notes": ["The zone's boundary is listed only where a wave doubles the cell. The softest mode there has 61% of its kinetic energy on Pb, 28% on K and 11% on O."]}, "run_times": {"this_property": ["r²SCAN single point, 352 runs: from 8 s (26 atoms, 32 k-points) to 56 s (52 atoms, 16 k-points) on 16 vCPUs, summing to 1.9 h.", "r²SCAN DFPT permittivity and Born charges with their ground state (26 atoms, 32 k-points, further k-points of its own for the field's response): 26 s on 16 vCPUs (AMD EPYC).", "phonopy, phonon spectrum and thermal properties from given force constants (26 atoms): 9 s on 4 vCPUs (AMD EPYC).", "phonopy, phonon density of states from given force constants (26 atoms): 4 s on 4 vCPUs (AMD EPYC).", "phonopy, phonon dispersion from given force constants (26 atoms): 2 s on 4 vCPUs (AMD EPYC).", "Together these used 30 vCPU-hours."]}}